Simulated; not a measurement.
{"formula": "Mn(NH2)2F2", "space_group": "C2/m", "property": "relaxed structure and formation energy", "method": {"name": "r²SCAN+rVV10", "program": "dft", "known_error": "On molecular and organic crystals with hydrogen in our tests, none with a Hubbard U, it put 14 formation energies 0.1 eV per atom below their measured enthalpies, and made volumes 5% too small, on average. Its competing phases and elements may have used any of our builds. Put on one zero, their energies agreed within 0.13 meV per atom in nine of ten, but about one magnetic run in fifty ended in another state."}, "notes": ["The hull is built from a list of measured and predicted phases of these elements, in the same method. Most of those were relaxed by a learned potential and then loosely by DFT, which in a few left the potential's cell as it was.", "In our tests the cohesive energies of 22 transition metals missed by 0.4 eV per atom on average, and a compound carries its elements' errors in proportion.", "The formation energy leaves out zero-point energy, which matters with so much hydrogen, and in our tests those of compounds rich in N–H bonds lay 0.06 to 0.19 eV per atom below their measured enthalpies.", "A label such as H1 counts that element's sites, in the structure's order.", "Our list of phases has no other structure of this formula, so none was compared.", "Its gap is called direct or indirect in the zone of the magnetic cell, which is 4 times as large as the crystal's primitive cell and folds its bands.", "Without a U, the gap in r²SCAN+rVV10 of a compound with moments on an open d shell can be several times too narrow.", "r²SCAN+rVV10 can choose the wrong magnetic order, or give one to a crystal that really has none."], "caution": "Some of these results are doubtful; see the notes after them.", "values": {"formation_energy_eV_per_atom": -1.16, "energy_above_hull_meV_per_atom": 60, "cohesive_energy_eV_per_atom": 3.85, "band_gap_eV": 2.04, "gap_is_direct": true, "least_direct_gap_eV": 2.04, "density_g_per_cm3": 2.91, "volume_Å3_per_atom": 7.92, "magnetic_order": "antiferromagnetic", "kind_of_order_is_decided_in_this_method": true, "net_moment_μB_per_formula_unit": 0.0, "dimensions_of_bonding": 1, "is_polar": false, "nearest_neighbours_Å": {"N–H": 1.02, "Mn–F": 1.8}, "neighbours": {"Mn": "2 F at 1.80 Å and 4 N at 1.98 Å [MnF₂N₄ octahedron, angles 84 to 96°]", "N": "2 H at 1.02 Å (110° apart) and 2 Mn at 1.98 Å (Mn–N–Mn 96°)", "H1": "1 N at 1.02 Å, facing 1 F at 1.90 Å (N–H···F 175°)", "H2": "1 N at 1.02 Å, facing 2 F at 2.21 Å (N–H···F 138°)", "F": "1 Mn at 1.80 Å"}, "shortest_distances_of_other_pairs_Å": {"Mn–Mn": 2.93}, "lowest_mixture_of_other_formulas": [{"formula": "Mn(NH3)2F2", "space_group": "C2/m", "share_of_atoms": 0.489, "formation_energy_eV_per_atom": -1.09, "structure_is_by_analogy": true}, {"formula": "NH4MnF3", "space_group": "Pnma", "share_of_atoms": 0.4, "formation_energy_eV_per_atom": -1.636, "structure_is_from": "the Materials Project"}, {"formula": "N2", "space_group": "P4_2/mnm", "share_of_atoms": 0.067, "formation_energy_eV_per_atom": -0.047, "structure_is_from": "the Materials Project"}, {"formula": "MnN", "space_group": "Fm-3m", "share_of_atoms": 0.044, "formation_energy_eV_per_atom": -0.664, "structure_is_from": "the Materials Project"}], "energy_above_that_mixture_meV_per_atom": 60}, "structure": {"cell": {"a": 10.328, "b": 2.934, "c": 4.898, "beta": 106.12}, "sites": [["Mn", "2a", 0, 0, 0], ["N", "4i", 0.393, 0, 0.7737], ["H", "4i", 0.2957, 0, 0.7849], ["H", "4i", 0.3953, 0, 0.567], ["F", "4i", 0.1107, 0, 0.7729]], "relaxed_in": "r²SCAN+rVV10", "before_relaxation": {"source": "a calculated one from the Open Quantum Materials Database", "space_group": "C2/m", "cell": {"a": 10.153, "b": 2.909, "c": 4.798, "beta": 106.13}, "sites": [["Mn", "2a", 0, 0, 0], ["N", "4i", 0.3909, 0, 0.7683], ["H", "4i", 0.2914, 0, 0.7823], ["H", "4i", 0.3933, 0, 0.5556], ["F", "4i", 0.1148, 0, 0.7667]]}}, "notes_on_the_results": {"notes": ["DFT reaches this structure both by itself and after a learned potential has taken the relaxation's first steps. No distortion of lower symmetry was looked for, except any that an order of spins or orbitals brings, so the crystal may be unstable against one.", "Through its 4 N and 2 F, Mn shares edges with 2 Mn.", "The strongest bonds, judged by their lengths, form chains, and the shortest contact between those is H–F at 1.90 Å. Between atoms other than H it is N–F at 2.91 Å.", "The formation energy is relative to antiferromagnetic δ-Mn (lower in r²SCAN+rVV10 than its usual form), N₂ molecules, H₂ molecules and F₂ molecules.", "In its magnetic order, a distortion shifts atoms by up to 0.01 Å, which is averaged out in the structure that is given."]}, "run_times": {"relaxation_and_ground_state": ["The learned potential PET-OMat, first guess at the structure, which DFT may not use (9 atoms): 8 s on 4 vCPUs (AMD EPYC).", "r²SCAN+rVV10 single point, 11 runs: from 5 s (18 atoms, 40 k-points, spin-polarised, light settings) to 12 s (9 atoms, 144 k-points, spin-polarised, light settings) on 4 vCPUs, summing to 86 s.", "r²SCAN+rVV10 single point, 6 runs (spin-polarised, light settings): from 7 s (18 atoms, 40 k-points) to 16 s (36 atoms, 36 k-points) on 16 vCPUs (Intel Xeon), summing to 58 s.", "r²SCAN+rVV10 relaxation, 8 runs (spin-polarised): from 8 s (9 atoms, 135 k-points, 5 steps) to 35 s (18 atoms, 384 k-points, 4 steps) on 16 vCPUs, summing to 2.3 min.", "r²SCAN+rVV10 single point with band energies, 3 runs (36 atoms, 192 k-points, spin-polarised): from 39 s (bands at 47 k-points) to 69 s (bands at 154 k-points) on 16 vCPUs (Intel Xeon), summing to 2.6 min.", "Together these used 99 vCPU-minutes."]}}